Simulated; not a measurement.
{"formula": "GaRhO3", "space_group": "Cmc2_1", "property": "effective masses", "method": {"name": "r²SCAN+rVV10 without spin–orbit coupling or phonons, as the bare bands' conductivity masses, averaged over each edge's carriers at 300 K", "program": "The DFT code and BoltzTraP2 26.3.1"}, "notes": ["The layers lie in the ac plane.", "By the lengths of its bonds it only just counts as layered, so the mass within its layers needn't be that of separate sheets.", "A carrier's mass is the harmonic mean over directions.", "The distance to the next band is the least at one k-point, among the states within 0.1 eV of the edge.", "Coordinates of k are in the reciprocal axes of the conventional cell.", "The remaining notes are on the crystal's structure and ground state.", "In our tests on compounds of Rh, Ir, Pd, Pt or Au with oxygen or a halogen, the gap in r²SCAN+rVV10 was typically 30 to 50% narrower than HSE06's, which may itself be too wide."], "caution": "Some of these results are doubtful; see the notes after them.", "values": {"electron_mass_mₑ": 3.7, "electron_masses_by_direction_mₑ": {"along a": 2.5, "along c": 4.1, "along b": 6.2}, "electron_mass_within_layers_mₑ": 3.1, "electron_density_of_states_mass_mₑ": 8.7, "effective_density_of_conduction_states_at_300_K_per_cm3": 6.4e+20, "conduction_bottom_at": "near k = (0.45, 1, 0)", "distance_to_the_next_conduction_band_eV": 0.0, "hole_mass_mₑ": 2.4, "hole_masses_by_direction_mₑ": {"along c": 1.2, "along a": 2.7, "along b": 18}, "hole_mass_within_layers_mₑ": 1.6, "hole_density_of_states_mass_mₑ": 4.5, "effective_density_of_valence_states_at_300_K_per_cm3": 2.4e+20, "valence_top_at": "near k = (0.45, 1, 0)", "distance_to_the_next_valence_band_eV": 0.0}, "structure": {"cell": {"a": 3.181, "b": 13.672, "c": 4.912}, "sites": [["Ga", "4a", 0, 0.0873, 0], ["Rh", "4a", 0, 0.329, 0.0544], ["O", "4a", 0, 0.1065, 0.3645], ["O", "4a", 0, 0.2139, 0.7937], ["O", "4a", 0, 0.4407, 0.3268]], "relaxed_in": "r²SCAN+rVV10", "starting_structure": "a calculated one from the Alexandria database"}, "ground_state": {"method": "r²SCAN+rVV10", "program": "dft", "energy_above_hull_meV_per_atom": 97, "magnetic_order": "none"}, "notes_on_the_results": {"notes": ["The gap of these bands, 1.71 eV, is well under HSE06's with spin–orbit coupling, 3.20, but HSE06 can overstate the gaps of such compounds, so either may be the nearer.", "The remaining notes are on the crystal's structure and ground state.", "The crystal lies 97 meV per atom above another structure of this formula, one from our own calculations in space group P6_3/mmc."], "on_the_method": {"known_error": "We have no test on bands as narrow as its electrons', whose masses depend strongly on the functional, and whose real carriers often hop as small polarons."}}, "run_times": {"this_property": ["r²SCAN+rVV10 single point with band energies, 2 runs (10 atoms, 135 k-points): 6 s (bands at 1 k-point) and 15 s (bands at 98 k-points) on 4 vCPUs (AMD EPYC).", "r²SCAN+rVV10 single point with band energies, 4 runs (10 atoms, 135 k-points): from 9 s to 14 s (both of those: bands at 320 k-points) on 16 vCPUs (AMD EPYC), summing to 46 s.", "BoltzTraP2, band interpolation and Boltzmann transport (10 atoms, 4 bands, 593 irreducible k-points): 6 s on 4 vCPUs (AMD EPYC).", "Together these used 14 vCPU-minutes."]}}